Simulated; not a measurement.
{"formula": "K2Se", "space_group": "Fm-3m", "property": "an insulator's quasiparticle gap, as photoemission measures it", "method": {"name": "G₀W₀, starting from the crystal as relaxed in r²SCAN+rVV10", "program": "dft", "settings": {"start": "r²SCAN"}, "as_run": ["G₀W₀ from r²SCAN, by the DFT code, on the structure that r²SCAN+rVV10 relaxed in the DFT code, with the screening's full dependence on frequency and without spin–orbit coupling or phonons."], "by_quantity": ["band gap, least direct gap: G₀W₀ from r²SCAN"], "in_general": "One step of many-body perturbation theory corrects a starting functional's band edges for screened exchange and correlation. Excitons, phonons and spin–orbit coupling, which usually lower absorption edges, are left out. Started from r²SCAN it averaged 0.1 eV above 24 simple solids' measured gaps, and started from HSE06 0.3, scattering by 0.2. From r²SCAN, shallow filled d levels left gaps too narrow, by 1.4 eV in CuCl and 0.5 in ZnO, probably partly because our basis is incomplete. The DFT code calculates the quasiparticle levels. Our own scripts extrapolate them in plane waves and k-points, interpolate the corrections onto the crystal's denser bands, and for heavy atoms may estimate spin–orbit coupling from its effect in r²SCAN."}, "notes": ["G₀W₀ from r²SCAN, by the DFT code, on the structure that r²SCAN+rVV10 relaxed in the DFT code, with the screening's full dependence on frequency and without spin–orbit coupling or phonons."], "values": {"band_gap_by_G₀W₀_from_r²SCAN_in_eV": 4.1, "least_direct_gap_by_G₀W₀_from_r²SCAN_in_eV": 4.18, "excess_of_the_least_direct_gap_over_the_band_gap_by_G₀W₀_from_r²SCAN_in_eV": 0.09}, "structure": {"cell": {"a": 7.628}, "sites": [["K", "8c", 0.25, 0.25, 0.25], ["Se", "4a", 0, 0, 0]], "relaxed_in": "r²SCAN+rVV10", "starting_structure": "a measured one from the Crystallography Open Database"}, "notes_on_the_results": {"notes": ["Band gap by G₀W₀: 4.10 eV, indirect, from X to Γ. The least direct gap is 4.18 eV, at Γ.", "In r²SCAN without rVV10, G₀W₀'s two edge states lie 2.59 eV apart. With bare exact exchange in place of r²SCAN's exchange and correlation they would lie 8.4 eV apart, so screening takes back 4.3 eV. The quasiparticles' weights Z are 0.77 at the top and 0.83 at the bottom.", "Convergence: 64 k-points, with the screening and the empty bands cut off at 100 eV, give an unconverged 3.90 eV. Extrapolating the mesh, from 27 and 64 points, changes that by 0.00 eV. Extrapolating the basis, by runs with harder PAW files and cutoffs of up to 400 eV on a coarser mesh, and by a remainder that is fitted to higher cutoffs in small cells, changes it by +0.20 eV. The numerical error is about ±0.05 eV, mostly from the basis.", "Spin–orbit coupling narrows r²SCAN's gap by 0.09 eV, and with its effect on each edge G₀W₀ would give about 4.00 eV."], "on_the_method": {"caveats": ["The numerical error is about ±0.05 eV, mostly from the basis."], "uncertainty_of_the_calculation": {"band gap": "0.05 eV"}}}, "run_times": {"this_calculation": ["G₀W₀@r²SCAN quasiparticle energies with their ground state, 6 runs (3 atoms): from 5 s (4 k-points, 269 bands, 100 eV screening cutoff) to 6.8 min (4 k-points, 2,033 bands, 400 eV screening cutoff) on 4 vCPUs, summing to 9.7 min.", "r²SCAN+rVV10 single point with band energies (3 atoms, 5×5×5 k-mesh, bands at 3 k-points): 3 s on 4 vCPUs (Intel Xeon).", "r²SCAN single point, 2 runs (3 atoms): 1 s (7×7×7 k-mesh) and 2 s (5×5×5 k-mesh) on 4 vCPUs.", "r²SCAN single point with band energies, 2 runs (3 atoms, 5×5×5 k-mesh): 1 s (bands at 12 k-points) and 2 s (bands at 30 k-points) on 4 vCPUs.", "r²SCAN+SOC single point with band energies (3 atoms, 5×5×5 k-mesh, with a search for the band edges over many further k-points): 11 s on 4 vCPUs (AMD EPYC).", "Together these used 40 vCPU-minutes."]}}